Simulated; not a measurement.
{"formula": "BaRh3In2", "space_group": "P6/mmm", "property": "orbital make-up of the electronic states", "method": {"name": "r²SCAN, with Löwdin's projections of the states", "program": "our DFT code", "known_error": "In our tests on 61 crystals, our DFT code and VASP agreed within 0.05 eV on a centre and 1 point on a share nine times in ten, but another choice of orbitals often changes a share by 10 to 60% of itself, and typically moves a centre by 0.1 eV, or by 0.3 for an early metal's d and 0.7 for a metal's p."}, "notes": ["Our DFT code projects the states on free atoms' orbitals, made orthogonal by Löwdin's method, and our own script averages over energy, so counts and shares are approximate.", "A shell's centre is the mean energy of the middle 80% of its filled states, over all its element's atoms, and its marks are the means around their 10% and 90% points. Its count includes its share of the bonds, so a formally empty shell has one too.", "Energies are from the Fermi level, and states are counted down to −12 eV, or −17 for Ba 5p, In 5s and In 5p. A shell may have gaps between its marks, so its centre is a mean and needn't be a level. Weight in a distant band can pull a mark far out, and the centre too.", "Densities of states are of both spins, and are converged to about 5%, except beside narrow peaks and in dips. Those at the Fermi level are averaged over about 0.1 eV, so beside a steep edge they take in its tail.", "The rest of the states lies in shells that aren't named, such as most elements' outer s, or in no orbital, as between the atoms. Most metals' empty p shells aren't projected on, so their neighbours' counts and shares take in part of that weight.", "The empty d shell of Ba is projected on for the shares, and not for the counts.", "The d shell of Ba is wide enough to take in part of the neighbours' states, so its weight at the Fermi level can be too high.", "These states are calculated without spin–orbit coupling, which would split Ba 5p and In 5p."], "values": {"filled_shells": {"Ba 5p": {"electrons_per_atom": 5.9, "centre_eV": -13.23, "lower_mark_eV": -13.4, "upper_mark_eV": -12.3}, "Rh 4d": {"electrons_per_atom": 8.5, "centre_eV": -1.72, "lower_mark_eV": -3.3, "upper_mark_eV": -0.6}, "In 5s": {"electrons_per_atom": 1.2, "centre_eV": -5.92, "lower_mark_eV": -7.5, "upper_mark_eV": -2.4}, "In 5p": {"electrons_per_atom": 2.1, "centre_eV": -2.86, "lower_mark_eV": -6.7, "upper_mark_eV": -0.9}}, "states_at_the_fermi_level_per_eV_per_atom": 0.52, "mean_states_per_eV_per_atom_in_ranges_from_the_fermi_level": {"−1.5 to 0 eV": 1.37, "−0.3 to 0 eV": 0.54, "0 to 0.3 eV": 0.51, "0 to 1.5 eV": 0.38}, "shares_at_the_fermi_level_percent": {"Rh 4d": 63, "In 5p": 18, "Ba 5d": 7, "In 5s": 3, "the rest": 9}, "states_at_the_fermi_level_per_eV_per_atom_of_its_element": {"Ba 5d": 0.22, "Rh 4d": 0.66, "In 5s": 0.048, "In 5p": 0.28}}, "structure": {"cell": {"a": 5.941, "c": 4.124}, "sites": [["Ba", "1a", 0, 0, 0], ["Rh", "3g", 0.5, 0, 0.5], ["In", "2c", "1/3", "2/3", 0]], "relaxed_in": "r²SCAN", "starting_structure": "a calculated one from the Alexandria database"}, "ground_state": {"method": "r²SCAN", "program": "our DFT code", "energy_above_hull_meV_per_atom": 10, "magnetic_order": "none"}, "notes_on_the_results": {"notes": ["Within 1.5 eV of the Fermi level the density of states, per eV and atom and averaged over about 0.1 eV, is highest (2.37) at −0.80 eV. It stays above half of that from −2.58 to −0.48 eV, which reaches beyond those 1.5 eV. Within 1.5 eV of the Fermi level it is lowest (0.28) at +0.90 eV."]}, "run_times": {"this_property": ["Our DFT code, r²SCAN single point with density of states, 2 runs (6 atoms, 441 k-points, 2,704-point k-mesh for the density of states): 25 to 31 s each on 4 vCPUs (AMD EPYC).", "Of these, the runs added for the analysis of the shells (methods run: r²SCAN) used 2.1 vCPU-minutes.", "Of these, the runs added for the analysis of the Fermi level (methods run: r²SCAN) used 1.7 vCPU-minutes.", "A calculation may also rest on runs that weren't added for it."]}}